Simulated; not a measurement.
{"material": "HfRh₃ on CdSe(000-1)", "family": "metallic compounds on III–V and II–VI semiconductors", "design": {"semiconductor": "CdSe", "face": "(000-1)", "contact": "HfRh3"}, "name": "HfRh₃ on CdSe(000-1)", "semiconductor": "CdSe", "semiconductor_face": "(000-1)", "contact": "HfRh3", "contact_structure": "relaxed from COD 1537856", "contact_space_group": "Pm-3m", "spin": "none, so any magnetic order is left out", "terminating_element": null, "segregated_element": null, "method": "Periodic cells of alternating semiconductor and contact, each with two interfaces and its own orientation of the contact, which takes the strain. The learned potential PET-MAD chose each cell's endings and arrangement. Our DFT code then relaxed all but the semiconductor's middle in r²SCAN (PAW, 480 eV). A barrier joins r²SCAN's Fermi level to the bulk's HSE06 band edges through the electrostatic potential in that middle, with spin–orbit coupling in the valence edge. It is the named face's, and the interface energy is the mean of that face's and the opposite one's. The interface energy is against the bulk semiconductor and the strained contact, whose strain energy is the learned potential's, at the chemical potentials given, which are in the middle of any range that is left free, and against the pure element for any added atoms. That with no reservoir has each cell at the potentials that favour it least, of those that the two crystals allow. A relaxation has settled once its forces are under 0.12 eV/Å and the next step promises under 0.03 eV, or once they are under 0.35 eV/Å and two steps have gained under 0.03 eV.", "check_against_measurements": {"summary": "This method failed its comparison with measurements on such contacts. Against 47 published barriers of cleanly laid contacts on III–V crystals, nearly all pure metals and two on an antimony-covered face, it was 0.30 eV off (root mean square), and 0.19 eV too low on average. The difference between two contacts on one crystal was 0.22 eV off, which is worse than the 0.17 eV of predicting none, though the difference between two semiconductors under one metal did beat that. These compounds, the ordered alloys and interface energies are unchecked. So these values are this method's, and aren't known to be a real contact's.", "properties": {}}, "notes": ["on this polar face the barrier is rough, as the potential's slope in the semiconductor's middle is followed in a straight line to the face", "every interface is clean and at 0 K; the search lets the outer 3 to 4 Å of each crystal mix, which for a reactive metal can take up most or all of the contact, as that may be only 11 Å thick", "the search is short and can miss the lowest arrangement, and the barriers have no image lowering or band bending", "the k-mesh is shifted to leave out the zone's centre, so states at a band's very edge aren't sampled; a negative barrier means that the Fermi level lies in the band, and its size is rough", "VASP supplied the band edges' small steps from the k-mesh to the true extrema, and the spin–orbit shift", "the search could add or remove outer atoms, so the element that meets the contact needn't be the one that usually ends this face", "the comparison with measurements above has no II–VI crystal; in a separate one, electron barriers on ZnS, ZnTe and CdTe were nearly 0.4 eV too low"], "caution": "Some of these results are doubtful; see the notes after them.", "electron_barrier_eV": -0.0, "hole_barrier_eV": 1.42, "hse06_band_gap_eV": 1.41, "interface_energy_J_per_m2": 0.52, "interface_energy_with_no_reservoir_J_per_m2": 1.56, "values_are": "means over the cells", "cells_without_a_result": 0, "barrier_standard_error_eV": 0.09, "barrier_standard_error_is": "from these cells' scatter", "chemical_potentials_against_the_elements_eV": {"Cd": -0.76, "Se": -0.76, "Hf": -1.56, "Rh": -0.52}, "cells": [{"contact_face": "(100)", "contact_strains_percent": [-2.9, -3.9], "area_angstrom2": 114.5, "formula": "Cd48Hf32Rh80Se56", "electron_barrier_eV": -0.06, "hole_barrier_eV": 1.48, "interface_energy_J_per_m2": 0.31, "rough_electron_barrier_at_the_opposite_face_eV": -0.3, "k_mesh": [4, 2, 1], "largest_force_eV_per_angstrom": 0.078, "relaxation_settled": true, "thickest_mixed_layer_angstrom": 0.0, "contact_atoms": 112, "contact_atoms_over_3.6_angstrom_from_the_semiconductors": 80, "structure_from_the_learned_potential": {"lattice_angstrom": [[6.519, 3.764, 0.0], [-10.865, 11.292, 0.0], [-6.309, 3.312, 40.126]], "species": ["Rh", "Rh", "Rh", "Rh", "Rh", "Rh", "Rh", "Rh", "Rh", "Rh", "Rh", "Rh", "Rh", "Rh", "Rh", "Rh", "Hf", "Hf", "Hf", "Hf", "Hf", "Hf", "Hf", "Hf", "Rh", "Rh", "Rh", "Rh", "Rh", "Rh", "Rh", "Rh", "Se", "Se", "Se", "Se", "Se", "Se", "Se", "Se", "Cd", "Cd", "Cd", "Cd", "Cd", "Cd", "Cd", "Se", "Se", "Se", "Se", "Se", "Se", "Se", "Cd", "Cd", "Cd", "Cd", "Cd", "Cd", "Cd", "Se", "Se", "Se", "Se", "Se", "Se", "Se", "Cd", "Cd", "Cd", "Cd", "Cd", "Cd", "Cd", "Se", "Se", "Se", "Se", "Se", "Se", "Se", "Cd", "Cd", "Cd", "Cd", "Cd", "Cd", "Cd", "Se", "Se", "Se", "Se", "Se", "Se", "Se", "Cd", "Cd", "Cd", "Cd", "Cd", "Cd", "Cd", "Se", "Se", "Se", "Se", "Se", "Se", "Se", "Cd", "Cd", "Cd", "Cd", "Cd", "Cd", "Cd", "Se", "Se", "Se", "Se", "Se", "Se", "Se", "Cd", "Cd", "Cd", "Cd", "Cd", "Cd", "Se", "Se", "Se", "Se", "Se", "Se", "Rh", "Rh", "Rh", "Rh", "Rh", "Rh", "Rh", "Rh", "Hf", "Hf", "Hf", "Hf", "Hf", "Hf", "Hf", "Hf", "Rh", "Rh", "Rh", "Rh", "Rh", "Rh", "Rh", "Rh", "Rh", "Rh", "Rh", "Rh", "Rh", "Rh", "Rh", "Rh", "Hf", "Hf", "Hf", "Hf", "Hf", "Hf", "Hf", "Hf", "Rh", "Rh", "Rh", "Rh", "Rh", "Rh", "Rh", "Rh", "Rh", "Rh", "Rh", "Rh", "Rh", "Rh", "Rh", "Rh", "Rh", "Rh", "Rh", "Rh", "Rh", "Rh", "Rh", "Rh", "Hf", "Hf", "Hf", "Hf", "Hf", "Hf", "Hf", "Hf", "Rh", "Rh", "Rh", "Rh", "Rh", "Rh", "Rh", "Rh"], "cartesian_positions_angstrom": [[-4.434, 12.286, -15.703], [-2.533, 8.992, -15.699], [4.529, 4.286, -15.695], [-5.795, 7.109, -15.695], [-7.697, 10.402, -15.699], [-0.632, 5.697, -15.691], [2.627, 7.579, -15.69], [1.269, 2.402, -15.693], [-5.116, 9.696, -15.693], [-7.016, 12.989, -15.689], [-3.214, 6.404, -15.683], [1.949, 4.989, -15.678], [-1.853, 11.58, -15.681], [0.048, 8.284, -15.675], [-1.312, 3.111, -15.677], [-10.276, 11.109, -15.679], [-5.393, 13.925, -13.774], [-3.493, 10.634, -13.777], [-1.592, 7.345, -13.77], [-6.736, 8.764, -13.769], [0.32, 4.051, -13.766], [3.577, 5.932, -13.766], [-4.837, 5.469, -13.765], [-8.636, 12.052, -13.768], [-6.062, 11.34, -13.668], [-4.171, 8.06, -13.661], [2.903, 3.334, -13.65], [-2.27, 4.766, -13.643], [0.997, 6.63, -13.638], [-2.812, 13.225, -13.641], [-0.906, 9.929, -13.639], [-0.368, 1.466, -13.638], [-1.854, 11.576, -11.869], [-10.286, 11.129, -11.861], [0.064, 8.258, -11.855], [-1.334, 3.16, -11.839], [1.986, 4.936, -11.833], [-5.116, 9.72, -11.826], [-3.247, 6.477, -11.822], [-6.972, 12.928, -11.823], [-6.514, 11.318, -9.445], [-4.326, 7.503, -9.378], [2.128, 3.811, -9.281], [-2.149, 3.703, -9.242], [-0.012, 7.591, -9.198], [6.576, 3.746, -9.179], [-2.125, 11.336, -9.173], [2.205, 1.301, -8.446], [-6.454, 8.825, -8.457], [-4.352, 12.518, -8.454], [-4.304, 5.002, -8.44], [-2.21, 8.815, -8.451], [4.363, 4.959, -8.443], [-0.038, 5.072, -8.441], [2.173, 1.255, -5.757], [-6.519, 8.782, -5.757], [-4.346, 12.546, -5.757], [-4.346, 5.018, -5.757], [-2.173, 8.782, -5.757], [4.346, 5.018, -5.757], [0.0, 5.018, -5.757], [-6.519, 11.292, -4.877], [-4.346, 7.528, -4.877], [-2.173, 11.292, -4.877], [-2.173, 3.764, -4.877], [0.0, 7.528, -4.877], [0.0, 0.0, -4.877], [2.173, 3.764, -4.877], [-6.519, 11.292, -2.212], [-4.346, 7.528, -2.212], [-2.173, 11.292, -2.212], [-2.173, 3.764, -2.212], [0.0, 7.528, -2.212], [0.0, 0.0, -2.212], [2.173, 3.764, -2.212], [2.173, 1.255, -1.332], [-6.519, 8.782, -1.332], [-4.346, 12.546, -1.332], [-4.346, 5.018, -1.332], [-2.173, 8.782, -1.332], [4.346, 5.018, -1.332], [0.0, 5.018, -1.332], [2.173, 1.255, 1.332], [-6.519, 8.782, 1.332], [-4.346, 12.546, 1.332], [-4.346, 5.018, 1.332], [-2.173, 8.782, 1.332], [4.346, 5.018, 1.332], [0.0, 5.018, 1.332], [-6.519, 11.292, 2.212], [-4.346, 7.528, 2.212], [-2.173, 11.292, 2.212], [-2.173, 3.764, 2.212], [0.0, 7.528, 2.212], [0.0, 0.0, 2.212], [2.173, 3.764, 2.212], [-6.519, 11.292, 4.877], [-4.346, 7.528, 4.877], [-2.173, 11.292, 4.877], [-2.173, 3.764, 4.877], [0.0, 7.528, 4.877], [0.0, 0.0, 4.877], [2.173, 3.764, 4.877], [2.173, 1.255, 5.757], [-6.519, 8.782, 5.757], [-4.346, 12.546, 5.757], [-4.346, 5.018, 5.757], [-2.173, 8.782, 5.757], [4.346, 5.018, 5.757], [0.0, 5.018, 5.757], [2.124, 1.191, 8.416], [-6.473, 8.687, 8.449], [-4.383, 12.518, 8.366], [-4.37, 5.238, 8.344], [-2.284, 8.732, 8.419], [4.341, 5.08, 8.4], [0.034, 5.049, 8.371], [-4.342, 7.569, 9.502], [-6.548, 11.26, 9.283], [2.212, 3.735, 9.264], [0.093, 7.529, 9.254], [-2.198, 3.93, 9.251], [6.417, 3.721, 9.36], [-2.253, 11.247, 9.351], [-2.53, 5.154, 11.578], [2.946, 3.36, 11.735], [0.729, 6.942, 11.726], [-6.032, 11.552, 11.846], [-3.091, 11.177, 11.86], [-4.964, 14.317, 11.879], [-1.947, 7.8, 12.406], [0.089, 4.249, 12.409], [-5.11, 5.809, 12.431], [-9.024, 12.121, 12.417], [3.44, 6.138, 12.415], [-6.974, 8.911, 12.457], [-7.152, 13.257, 14.057], [-0.157, 8.508, 14.217], [-5.306, 9.989, 14.211], [1.738, 5.242, 14.207], [-3.403, 6.639, 14.23], [-1.513, 3.375, 14.239], [-2.057, 11.824, 14.306], [-10.493, 11.329, 14.316], [-4.594, 12.527, 14.424], [-7.902, 10.638, 14.438], [4.357, 4.514, 14.442], [-6.002, 7.393, 14.459], [1.093, 2.602, 14.441], [-2.773, 9.29, 14.473], [2.42, 7.833, 14.466], [-0.843, 5.959, 14.471], [0.126, 4.297, 16.29], [3.382, 6.171, 16.292], [-1.791, 7.607, 16.303], [-5.044, 5.712, 16.31], [-6.267, 11.6, 16.32], [-5.587, 14.161, 16.31], [2.707, 3.587, 16.306], [-4.369, 8.307, 16.341], [-3.696, 10.905, 16.34], [-1.102, 10.188, 16.344], [-0.552, 1.711, 16.332], [-2.461, 5.006, 16.338], [0.796, 6.888, 16.337], [-8.822, 12.305, 16.351], [-2.993, 13.482, 16.36], [-6.934, 9.02, 16.37], [-2.732, 9.244, 18.383], [-4.637, 12.541, 18.386], [4.328, 4.538, 18.368], [2.427, 7.83, 18.373], [-5.99, 7.359, 18.389], [-7.891, 10.659, 18.398], [1.07, 2.661, 18.376], [-0.832, 5.947, 18.371], [-3.411, 6.654, 18.347], [-5.312, 9.952, 18.365], [-7.214, 13.244, 18.352], [1.751, 5.239, 18.338], [-0.152, 8.534, 18.35], [-2.05, 11.831, 18.366], [-10.475, 11.364, 18.35], [-1.51, 3.36, 18.343], [-4.359, 8.302, 20.382], [-6.26, 11.598, 20.388], [2.703, 3.599, 20.376], [0.801, 6.888, 20.374], [-1.1, 10.181, 20.384], [-3.003, 13.478, 20.385], [-0.56, 1.717, 20.375], [-2.459, 5.008, 20.374], [-1.78, 7.594, 20.387], [-3.68, 10.89, 20.39], [-5.583, 14.187, 20.384], [3.38, 6.184, 20.382], [-5.039, 5.712, 20.388], [-6.94, 9.007, 20.397], [-8.845, 12.304, 20.39], [0.121, 4.303, 20.383], [-2.732, 9.245, 22.398], [-4.635, 12.539, 22.398], [4.328, 4.541, 22.392], [2.427, 7.834, 22.392], [-5.992, 7.363, 22.399], [-7.893, 10.658, 22.398], [1.071, 2.661, 22.392], [-0.831, 5.953, 22.392], [-3.411, 6.655, 22.416], [-5.311, 9.948, 22.424], [-7.213, 13.244, 22.42], [1.75, 5.246, 22.415], [-0.152, 8.538, 22.42], [-2.053, 11.832, 22.423], [-10.474, 11.362, 22.415], [-1.511, 3.363, 22.41]]}, "structure_relaxed_in_r2scan": {"lattice_angstrom": [[6.519, 3.764, 0.0], [-10.865, 11.292, 0.0], [-6.307, 3.311, 40.129]], "species": ["Rh", "Rh", "Rh", "Rh", "Rh", "Rh", "Rh", "Rh", "Rh", "Rh", "Rh", "Rh", "Rh", "Rh", "Rh", "Rh", "Hf", "Hf", "Hf", "Hf", "Hf", "Hf", "Hf", "Hf", "Rh", "Rh", "Rh", "Rh", "Rh", "Rh", "Rh", "Rh", "Se", "Se", "Se", "Se", "Se", "Se", "Se", "Se", "Cd", "Cd", "Cd", "Cd", "Cd", "Cd", "Cd", "Se", "Se", "Se", "Se", "Se", "Se", "Se", "Cd", "Cd", "Cd", "Cd", "Cd", "Cd", "Cd", "Se", "Se", "Se", "Se", "Se", "Se", "Se", "Cd", "Cd", "Cd", "Cd", "Cd", "Cd", "Cd", "Se", "Se", "Se", "Se", "Se", "Se", "Se", "Cd", "Cd", "Cd", "Cd", "Cd", "Cd", "Cd", "Se", "Se", "Se", "Se", "Se", "Se", "Se", "Cd", "Cd", "Cd", "Cd", "Cd", "Cd", "Cd", "Se", "Se", "Se", "Se", "Se", "Se", "Se", "Cd", "Cd", "Cd", "Cd", "Cd", "Cd", "Cd", "Se", "Se", "Se", "Se", "Se", "Se", "Se", "Cd", "Cd", "Cd", "Cd", "Cd", "Cd", "Se", "Se", "Se", "Se", "Se", "Se", "Rh", "Rh", "Rh", "Rh", "Rh", "Rh", "Rh", "Rh", "Hf", "Hf", "Hf", "Hf", "Hf", "Hf", "Hf", "Hf", "Rh", "Rh", "Rh", "Rh", "Rh", "Rh", "Rh", "Rh", "Rh", "Rh", "Rh", "Rh", "Rh", "Rh", "Rh", "Rh", "Hf", "Hf", "Hf", "Hf", "Hf", "Hf", "Hf", "Hf", "Rh", "Rh", "Rh", "Rh", "Rh", "Rh", "Rh", "Rh", "Rh", "Rh", "Rh", "Rh", "Rh", "Rh", "Rh", "Rh", "Rh", "Rh", "Rh", "Rh", "Rh", "Rh", "Rh", "Rh", "Hf", "Hf", "Hf", "Hf", "Hf", "Hf", "Hf", "Hf", "Rh", "Rh", "Rh", "Rh", "Rh", "Rh", "Rh", "Rh"], "cartesian_positions_angstrom": [[-4.436, 12.288, -15.694], [-2.534, 8.993, -15.69], [4.526, 4.289, -15.686], [-5.796, 7.109, -15.684], [-7.699, 10.403, -15.689], [-0.633, 5.698, -15.682], [2.624, 7.581, -15.677], [1.266, 2.404, -15.685], [-5.118, 9.698, -15.68], [-7.018, 12.991, -15.678], [-3.216, 6.405, -15.671], [1.947, 4.99, -15.666], [-1.853, 11.58, -15.666], [0.047, 8.285, -15.66], [-1.316, 3.114, -15.664], [-10.278, 11.112, -15.663], [-5.394, 13.927, -13.778], [-3.492, 10.637, -13.782], [-1.592, 7.344, -13.772], [-6.737, 8.762, -13.772], [0.318, 4.051, -13.767], [3.574, 5.934, -13.766], [-4.838, 5.469, -13.766], [-8.638, 12.053, -13.772], [-6.062, 11.341, -13.637], [-4.168, 8.063, -13.625], [2.902, 3.337, -13.611], [-2.269, 4.767, -13.6], [0.995, 6.63, -13.595], [-2.811, 13.228, -13.6], [-0.908, 9.928, -13.596], [-0.37, 1.468, -13.599], [-1.854, 11.578, -11.86], [-10.289, 11.132, -11.854], [0.066, 8.258, -11.844], [-1.339, 3.166, -11.828], [1.988, 4.929, -11.82], [-5.119, 9.729, -11.822], [-3.255, 6.489, -11.811], [-6.968, 12.923, -11.816], [-6.49, 11.313, -9.5], [-4.32, 7.519, -9.425], [2.147, 3.798, -9.312], [-2.15, 3.718, -9.273], [-0.004, 7.58, -9.22], [6.576, 3.751, -9.204], [-2.126, 11.332, -9.187], [2.222, 1.294, -8.425], [-6.446, 8.826, -8.434], [-4.35, 12.523, -8.426], [-4.298, 5.013, -8.419], [-2.202, 8.81, -8.423], [4.369, 4.97, -8.418], [-0.021, 5.065, -8.416], [2.173, 1.255, -5.757], [-6.519, 8.782, -5.757], [-4.346, 12.546, -5.757], [-4.346, 5.018, -5.757], [-2.173, 8.782, -5.757], [4.346, 5.018, -5.757], [0.0, 5.018, -5.757], [-6.519, 11.292, -4.877], [-4.346, 7.528, -4.877], [-2.173, 11.292, -4.877], [-2.173, 3.764, -4.877], [0.0, 7.528, -4.877], [0.0, 0.0, -4.877], [2.173, 3.764, -4.877], [-6.519, 11.292, -2.212], [-4.346, 7.528, -2.212], [-2.173, 11.292, -2.212], [-2.173, 3.764, -2.212], [0.0, 7.528, -2.212], [0.0, 0.0, -2.212], [2.173, 3.764, -2.212], [2.173, 1.255, -1.332], [-6.519, 8.782, -1.332], [-4.346, 12.546, -1.332], [-4.346, 5.018, -1.332], [-2.173, 8.782, -1.332], [4.346, 5.018, -1.332], [0.0, 5.018, -1.332], [2.173, 1.255, 1.332], [-6.519, 8.782, 1.332], [-4.346, 12.546, 1.332], [-4.346, 5.018, 1.332], [-2.173, 8.782, 1.332], [4.346, 5.018, 1.332], [0.0, 5.018, 1.332], [-6.519, 11.292, 2.212], [-4.346, 7.528, 2.212], [-2.173, 11.292, 2.212], [-2.173, 3.764, 2.212], [0.0, 7.528, 2.212], [0.0, 0.0, 2.212], [2.173, 3.764, 2.212], [-6.519, 11.292, 4.877], [-4.346, 7.528, 4.877], [-2.173, 11.292, 4.877], [-2.173, 3.764, 4.877], [0.0, 7.528, 4.877], [0.0, 0.0, 4.877], [2.173, 3.764, 4.877], [2.173, 1.255, 5.757], [-6.519, 8.782, 5.757], [-4.346, 12.546, 5.757], [-4.346, 5.018, 5.757], [-2.173, 8.782, 5.757], [4.346, 5.018, 5.757], [0.0, 5.018, 5.757], [2.123, 1.19, 8.447], [-6.483, 8.69, 8.479], [-4.376, 12.522, 8.384], [-4.364, 5.229, 8.368], [-2.254, 8.728, 8.448], [4.342, 5.104, 8.428], [0.042, 5.056, 8.397], [-4.344, 7.575, 9.478], [-6.54, 11.264, 9.277], [2.217, 3.734, 9.248], [0.104, 7.533, 9.269], [-2.19, 3.938, 9.245], [6.419, 3.722, 9.361], [-2.249, 11.256, 9.352], [-2.529, 5.11, 11.642], [2.872, 3.418, 11.784], [0.721, 6.957, 11.79], [-6.064, 11.54, 11.875], [-3.073, 11.105, 11.893], [-5.053, 14.405, 11.92], [-1.948, 7.765, 12.41], [0.079, 4.241, 12.409], [-5.107, 5.817, 12.437], [-9.016, 12.134, 12.41], [3.457, 6.147, 12.412], [-6.961, 8.9, 12.451], [-7.163, 13.228, 14.012], [-0.165, 8.53, 14.236], [-5.317, 9.988, 14.167], [1.739, 5.246, 14.21], [-3.419, 6.653, 14.253], [-1.512, 3.37, 14.26], [-2.045, 11.827, 14.281], [-10.472, 11.341, 14.29], [-4.588, 12.534, 14.446], [-7.903, 10.63, 14.446], [4.353, 4.51, 14.436], [-5.995, 7.39, 14.463], [1.085, 2.62, 14.448], [-2.782, 9.283, 14.462], [2.42, 7.84, 14.459], [-0.849, 5.96, 14.46], [0.124, 4.303, 16.284], [3.376, 6.182, 16.278], [-1.786, 7.601, 16.287], [-5.046, 5.709, 16.305], [-6.268, 11.604, 16.315], [-5.594, 14.168, 16.283], [2.71, 3.593, 16.299], [-4.365, 8.308, 16.338], [-3.693, 10.9, 16.321], [-1.106, 10.184, 16.339], [-0.558, 1.712, 16.326], [-2.462, 5.008, 16.347], [0.796, 6.888, 16.338], [-8.82, 12.312, 16.343], [-2.99, 13.488, 16.36], [-6.934, 9.024, 16.37], [-2.732, 9.246, 18.385], [-4.636, 12.542, 18.384], [4.332, 4.54, 18.374], [2.428, 7.833, 18.383], [-5.99, 7.362, 18.392], [-7.886, 10.663, 18.404], [1.072, 2.662, 18.382], [-0.831, 5.949, 18.383], [-3.414, 6.659, 18.346], [-5.31, 9.955, 18.359], [-7.212, 13.251, 18.346], [1.753, 5.241, 18.33], [-0.154, 8.538, 18.348], [-2.05, 11.835, 18.362], [-10.473, 11.367, 18.343], [-1.508, 3.36, 18.338], [-4.359, 8.305, 20.383], [-6.259, 11.602, 20.387], [2.702, 3.602, 20.375], [0.799, 6.893, 20.373], [-1.103, 10.186, 20.381], [-3.006, 13.481, 20.38], [-0.561, 1.719, 20.373], [-2.46, 5.009, 20.373], [-1.782, 7.598, 20.393], [-3.68, 10.892, 20.394], [-5.585, 14.189, 20.386], [3.38, 6.184, 20.385], [-5.041, 5.717, 20.394], [-6.942, 9.013, 20.398], [-8.841, 12.304, 20.388], [0.122, 4.303, 20.387], [-2.731, 9.246, 22.39], [-4.634, 12.54, 22.388], [4.329, 4.541, 22.384], [2.428, 7.833, 22.383], [-5.992, 7.364, 22.388], [-7.891, 10.659, 22.388], [1.073, 2.66, 22.383], [-0.829, 5.952, 22.383], [-3.41, 6.657, 22.423], [-5.309, 9.95, 22.431], [-7.212, 13.246, 22.428], [1.75, 5.248, 22.424], [-0.151, 8.54, 22.428], [-2.055, 11.834, 22.43], [-10.475, 11.364, 22.422], [-1.51, 3.364, 22.417]]}}, {"contact_face": "(210)", "contact_strains_percent": [-0.7, -3.9], "area_angstrom2": 65.4, "formula": "Cd28Hf16Rh40Se33", "electron_barrier_eV": 0.18, "hole_barrier_eV": 1.23, "interface_energy_J_per_m2": 0.61, "rough_electron_barrier_at_the_opposite_face_eV": -0.5, "k_mesh": [4, 4, 1], "largest_force_eV_per_angstrom": 0.106, "relaxation_settled": true, "thickest_mixed_layer_angstrom": 0.1, "contact_atoms": 56, "contact_atoms_over_3.6_angstrom_from_the_semiconductors": 36, "structure_from_the_learned_potential": {"lattice_angstrom": [[6.519, 3.764, 0.0], [-4.346, 7.528, 0.0], [0.002, 3.897, 39.672]], "species": ["Rh", "Rh", "Rh", "Rh", "Hf", "Hf", "Rh", "Rh", "Rh", "Rh", "Rh", "Rh", "Hf", "Hf", "Se", "Se", "Se", "Se", "Cd", "Cd", "Cd", "Cd", "Se", "Se", "Se", "Se", "Cd", "Cd", "Cd", "Cd", "Se", "Se", "Se", "Se", "Cd", "Cd", "Cd", "Cd", "Se", "Se", "Se", "Se", "Cd", "Cd", "Cd", "Cd", "Se", "Se", "Se", "Se", "Cd", "Cd", "Cd", "Cd", "Se", "Se", "Se", "Se", "Cd", "Cd", "Cd", "Cd", "Se", "Se", "Se", "Se", "Cd", "Cd", "Cd", "Cd", "Se", "Se", "Se", "Se", "Hf", "Hf", "Se", "Rh", "Rh", "Rh", "Rh", "Rh", "Rh", "Hf", "Hf", "Rh", "Rh", "Rh", "Rh", "Hf", "Hf", "Rh", "Rh", "Rh", "Rh", "Rh", "Rh", "Hf", "Hf", "Rh", "Rh", "Rh", "Rh", "Rh", "Rh", "Hf", "Hf", "Rh", "Rh", "Rh", "Rh", "Rh", "Rh", "Hf", "Hf", "Rh", "Rh"], "cartesian_positions_angstrom": [[1.601, 3.066, -15.301], [4.867, 4.95, -15.294], [1.06, 7.768, -15.187], [-2.203, 5.892, -15.183], [4.082, 2.538, -14.426], [0.813, 0.658, -14.417], [0.312, 5.302, -14.436], [3.58, 7.183, -14.388], [2.823, 4.709, -13.51], [-0.412, 2.849, -13.484], [-0.997, 7.578, -13.42], [2.256, 9.428, -13.419], [1.527, 6.92, -12.724], [-1.692, 5.093, -12.719], [4.165, 6.273, -11.84], [-3.066, 7.251, -11.831], [1.002, 4.228, -11.847], [0.257, 9.115, -11.78], [2.073, 3.861, -9.36], [-4.238, 7.441, -9.299], [-0.031, 7.72, -9.278], [4.436, 7.365, -9.232], [2.274, 8.7, -8.452], [2.135, 1.379, -8.435], [4.383, 4.85, -8.46], [-0.091, 5.164, -8.46], [2.173, 8.782, -5.757], [2.173, 1.255, -5.757], [4.346, 5.018, -5.757], [0.0, 5.018, -5.757], [4.346, 7.528, -4.877], [0.0, 7.528, -4.877], [0.0, 0.0, -4.877], [2.173, 3.764, -4.877], [4.346, 7.528, -2.212], [0.0, 7.528, -2.212], [0.0, 0.0, -2.212], [2.173, 3.764, -2.212], [2.173, 8.782, -1.332], [2.173, 1.255, -1.332], [4.346, 5.018, -1.332], [0.0, 5.018, -1.332], [2.173, 8.782, 1.332], [2.173, 1.255, 1.332], [4.346, 5.018, 1.332], [0.0, 5.018, 1.332], [4.346, 7.528, 2.212], [0.0, 7.528, 2.212], [0.0, 0.0, 2.212], [2.173, 3.764, 2.212], [4.346, 7.528, 4.877], [0.0, 7.528, 4.877], [0.0, 0.0, 4.877], [2.173, 3.764, 4.877], [2.173, 8.782, 5.757], [2.173, 1.255, 5.757], [4.346, 5.018, 5.757], [0.0, 5.018, 5.757], [2.236, 8.926, 8.43], [2.0, 1.29, 8.402], [4.418, 4.99, 8.381], [0.029, 4.928, 8.397], [-0.041, 7.532, 9.008], [4.34, 7.521, 9.282], [2.225, 3.778, 9.338], [-4.362, 7.552, 9.606], [-0.706, 7.344, 11.421], [3.326, 4.024, 11.81], [4.167, 6.681, 11.836], [6.212, 4.228, 12.521], [2.265, 1.687, 12.768], [-1.986, 5.47, 12.953], [1.47, 7.427, 13.014], [-0.347, 2.756, 14.65], [-0.859, 7.509, 14.638], [2.374, 9.385, 14.682], [2.987, 4.576, 14.732], [2.112, 2.265, 15.302], [5.446, 4.114, 15.289], [-1.582, 4.994, 15.439], [1.668, 6.826, 15.467], [0.317, 9.166, 16.303], [-2.912, 7.296, 16.311], [4.133, 6.374, 16.528], [0.846, 4.482, 16.538], [2.825, 8.614, 17.213], [-0.43, 6.729, 17.236], [3.382, 3.875, 17.257], [0.135, 1.989, 17.277], [1.526, 10.862, 18.124], [-1.731, 8.98, 18.135], [-1.204, 4.291, 18.172], [2.065, 6.171, 18.169], [4.57, 5.587, 19.05], [1.311, 3.71, 19.059], [-2.504, 6.546, 19.025], [0.763, 8.431, 19.025], [3.251, 7.871, 19.948], [-0.005, 5.992, 19.944], [0.541, 1.275, 19.935], [3.805, 3.158, 19.931], [1.947, 10.138, 20.814], [-1.314, 8.255, 20.815], [-0.764, 3.536, 20.836], [2.499, 5.418, 20.84], [4.989, 4.865, 21.737], [1.728, 2.982, 21.734], [-2.071, 5.806, 21.704], [1.188, 7.689, 21.708], [3.688, 7.125, 22.618], [0.428, 5.243, 22.612], [-3.387, 8.079, 22.641], [-0.13, 9.964, 22.624], [2.383, 9.394, 23.467], [-0.887, 7.506, 23.468], [-0.343, 2.812, 23.559], [2.914, 4.693, 23.559]]}, "structure_relaxed_in_r2scan": {"lattice_angstrom": [[6.519, 3.764, 0.0], [-4.346, 7.528, 0.0], [0.008, 3.891, 39.663]], "species": ["Rh", "Rh", "Rh", "Rh", "Hf", "Hf", "Rh", "Rh", "Rh", "Rh", "Rh", "Rh", "Hf", "Hf", "Se", "Se", "Se", "Se", "Cd", "Cd", "Cd", "Cd", "Se", "Se", "Se", "Se", "Cd", "Cd", "Cd", "Cd", "Se", "Se", "Se", "Se", "Cd", "Cd", "Cd", "Cd", "Se", "Se", "Se", "Se", "Cd", "Cd", "Cd", "Cd", "Se", "Se", "Se", "Se", "Cd", "Cd", "Cd", "Cd", "Se", "Se", "Se", "Se", "Cd", "Cd", "Cd", "Cd", "Se", "Se", "Se", "Se", "Cd", "Cd", "Cd", "Cd", "Se", "Se", "Se", "Se", "Hf", "Hf", "Se", "Rh", "Rh", "Rh", "Rh", "Rh", "Rh", "Hf", "Hf", "Rh", "Rh", "Rh", "Rh", "Hf", "Hf", "Rh", "Rh", "Rh", "Rh", "Rh", "Rh", "Hf", "Hf", "Rh", "Rh", "Rh", "Rh", "Rh", "Rh", "Hf", "Hf", "Rh", "Rh", "Rh", "Rh", "Rh", "Rh", "Hf", "Hf", "Rh", "Rh"], "cartesian_positions_angstrom": [[1.604, 3.062, -15.268], [4.867, 4.951, -15.268], [1.052, 7.766, -15.168], [-2.202, 5.891, -15.162], [4.088, 2.53, -14.444], [0.815, 0.646, -14.432], [0.326, 5.278, -14.408], [3.583, 7.174, -14.369], [2.84, 4.699, -13.491], [-0.421, 2.833, -13.47], [-1.007, 7.595, -13.396], [2.247, 9.441, -13.404], [1.529, 6.911, -12.713], [-1.679, 5.091, -12.706], [4.143, 6.307, -11.841], [-3.059, 7.22, -11.824], [0.973, 4.27, -11.86], [0.277, 9.09, -11.768], [2.063, 3.864, -9.37], [-4.243, 7.437, -9.332], [-0.038, 7.709, -9.318], [4.411, 7.373, -9.259], [2.261, 8.707, -8.419], [2.132, 1.377, -8.42], [4.384, 4.848, -8.444], [-0.099, 5.161, -8.434], [2.173, 8.782, -5.757], [2.173, 1.255, -5.757], [4.346, 5.018, -5.757], [0.0, 5.018, -5.757], [4.346, 7.528, -4.877], [0.0, 7.528, -4.877], [0.0, 0.0, -4.877], [2.173, 3.764, -4.877], [4.346, 7.528, -2.212], [0.0, 7.528, -2.212], [0.0, 0.0, -2.212], [2.173, 3.764, -2.212], [2.173, 8.782, -1.332], [2.173, 1.255, -1.332], [4.346, 5.018, -1.332], [0.0, 5.018, -1.332], [2.173, 8.782, 1.332], [2.173, 1.255, 1.332], [4.346, 5.018, 1.332], [0.0, 5.018, 1.332], [4.346, 7.528, 2.212], [0.0, 7.528, 2.212], [0.0, 0.0, 2.212], [2.173, 3.764, 2.212], [4.346, 7.528, 4.877], [0.0, 7.528, 4.877], [0.0, 0.0, 4.877], [2.173, 3.764, 4.877], [2.173, 8.782, 5.757], [2.173, 1.255, 5.757], [4.346, 5.018, 5.757], [0.0, 5.018, 5.757], [2.226, 8.93, 8.454], [2.003, 1.286, 8.418], [4.407, 4.981, 8.406], [0.033, 4.947, 8.423], [-0.045, 7.542, 9.026], [4.335, 7.524, 9.232], [2.213, 3.771, 9.326], [-4.367, 7.553, 9.561], [-0.719, 7.397, 11.466], [3.347, 4.04, 11.827], [4.225, 6.683, 11.818], [6.171, 4.258, 12.634], [2.245, 1.747, 12.796], [-1.976, 5.453, 12.957], [1.49, 7.433, 13.003], [-0.339, 2.756, 14.729], [-0.856, 7.525, 14.65], [2.37, 9.397, 14.664], [2.97, 4.597, 14.747], [2.145, 2.246, 15.381], [5.435, 4.103, 15.371], [-1.573, 4.987, 15.42], [1.67, 6.832, 15.441], [0.315, 9.197, 16.307], [-2.935, 7.318, 16.308], [4.12, 6.376, 16.539], [0.857, 4.493, 16.54], [2.825, 8.622, 17.221], [-0.439, 6.745, 17.242], [3.394, 3.861, 17.276], [0.139, 1.986, 17.27], [1.536, 10.854, 18.173], [-1.726, 8.968, 18.177], [-1.201, 4.297, 18.176], [2.061, 6.18, 18.173], [4.569, 5.594, 19.046], [1.311, 3.714, 19.055], [-2.492, 6.536, 19.044], [0.767, 8.419, 19.043], [3.258, 7.867, 19.952], [0.002, 5.986, 19.953], [0.538, 1.286, 19.942], [3.797, 3.166, 19.944], [1.95, 10.134, 20.828], [-1.31, 8.252, 20.83], [-0.764, 3.541, 20.836], [2.5, 5.423, 20.836], [4.995, 4.859, 21.734], [1.733, 2.979, 21.736], [-2.066, 5.8, 21.699], [1.194, 7.681, 21.706], [3.698, 7.115, 22.615], [0.434, 5.231, 22.614], [-3.386, 8.081, 22.625], [-0.128, 9.964, 22.613], [2.389, 9.386, 23.446], [-0.882, 7.498, 23.448], [-0.332, 2.791, 23.549], [2.925, 4.677, 23.552]]}}, {"contact_face": "(110)", "contact_strains_percent": [-1.9, -3.9], "area_angstrom2": 81.8, "formula": "Cd35Hf21Rh51Se42", "electron_barrier_eV": -0.13, "hole_barrier_eV": 1.54, "interface_energy_J_per_m2": 0.65, "rough_electron_barrier_at_the_opposite_face_eV": -0.12, "k_mesh": [4, 4, 1], "largest_force_eV_per_angstrom": 0.132, "relaxation_settled": true, "thickest_mixed_layer_angstrom": 0.0, "contact_atoms": 72, "contact_atoms_over_3.6_angstrom_from_the_semiconductors": 41, "structure_from_the_learned_potential": {"lattice_angstrom": [[6.519, 3.764, 0.0], [-8.692, 7.528, 0.0], [0.305, -4.127, 39.859]], "species": ["Hf", "Hf", "Hf", "Hf", "Rh", "Rh", "Rh", "Rh", "Rh", "Rh", "Rh", "Rh", "Rh", "Rh", "Rh", "Rh", "Hf", "Hf", "Hf", "Hf", "Rh", "Rh", "Rh", "Rh", "Hf", "Se", "Se", "Se", "Se", "Se", "Se", "Cd", "Cd", "Cd", "Cd", "Cd", "Se", "Se", "Se", "Se", "Se", "Cd", "Cd", "Cd", "Cd", "Cd", "Se", "Se", "Se", "Se", "Se", "Cd", "Cd", "Cd", "Cd", "Cd", "Se", "Se", "Se", "Se", "Se", "Cd", "Cd", "Cd", "Cd", "Cd", "Se", "Se", "Se", "Se", "Se", "Cd", "Cd", "Cd", "Cd", "Cd", "Se", "Se", "Se", "Se", "Se", "Cd", "Cd", "Cd", "Cd", "Cd", "Se", "Se", "Se", "Se", "Se", "Cd", "Cd", "Cd", "Cd", "Cd", "Se", "Se", "Se", "Se", "Se", "Se", "Rh", "Rh", "Rh", "Hf", "Hf", "Hf", "Hf", "Rh", "Rh", "Rh", "Rh", "Rh", "Rh", "Rh", "Rh", "Rh", "Rh", "Rh", "Rh", "Hf", "Hf", "Hf", "Hf", "Rh", "Rh", "Rh", "Rh", "Rh", "Rh", "Rh", "Rh", "Hf", "Hf", "Hf", "Hf", "Rh", "Rh", "Rh", "Rh", "Rh", "Rh", "Rh", "Rh", "Rh", "Rh", "Rh", "Rh"], "cartesian_positions_angstrom": [[-5.321, 5.722, -16.541], [-2.062, 7.603, -16.538], [3.942, 4.799, -16.512], [0.626, 2.883, -16.516], [-3.392, 9.978, -16.47], [2.591, 7.144, -16.471], [-0.729, 5.227, -16.472], [-6.712, 8.061, -16.471], [2.989, 2.62, -15.221], [1.584, 5.058, -15.222], [0.237, 7.384, -15.125], [-4.362, 7.82, -15.128], [-1.1, 9.706, -15.105], [-3.019, 5.5, -15.102], [-0.3, 0.789, -14.99], [-1.646, 3.126, -14.99], [-6.655, 8.042, -13.679], [-0.72, 5.291, -13.679], [2.534, 7.172, -13.679], [-3.396, 9.919, -13.682], [-2.065, 7.605, -13.645], [-5.321, 5.72, -13.645], [1.028, 3.113, -13.487], [3.541, 4.563, -13.484], [-0.98, 1.957, -12.561], [-4.009, 7.193, -12.198], [-0.129, 8.001, -12.199], [3.058, 2.529, -12.019], [1.537, 5.159, -12.019], [-2.21, 4.109, -11.634], [-1.904, 11.106, -11.635], [-0.014, 7.575, -9.458], [2.207, 3.794, -9.475], [-4.317, 7.503, -9.451], [-8.606, 7.519, -8.967], [-2.145, 3.851, -8.964], [2.282, 1.312, -8.443], [-4.417, 5.055, -8.436], [-2.181, 8.715, -8.436], [4.352, 5.028, -8.452], [0.096, 5.097, -8.443], [2.173, 1.255, -5.757], [-4.346, 5.018, -5.757], [-2.173, 8.782, -5.757], [4.346, 5.018, -5.757], [0.0, 5.018, -5.757], [-4.346, 7.528, -4.877], [-2.173, 3.764, -4.877], [0.0, 7.528, -4.877], [0.0, 0.0, -4.877], [2.173, 3.764, -4.877], [-4.346, 7.528, -2.212], [-2.173, 3.764, -2.212], [0.0, 7.528, -2.212], [0.0, 0.0, -2.212], [2.173, 3.764, -2.212], [2.173, 1.255, -1.332], [-4.346, 5.018, -1.332], [-2.173, 8.782, -1.332], [4.346, 5.018, -1.332], [0.0, 5.018, -1.332], [2.173, 1.255, 1.332], [-4.346, 5.018, 1.332], [-2.173, 8.782, 1.332], [4.346, 5.018, 1.332], [0.0, 5.018, 1.332], [-4.346, 7.528, 2.212], [-2.173, 3.764, 2.212], [0.0, 7.528, 2.212], [0.0, 0.0, 2.212], [2.173, 3.764, 2.212], [-4.346, 7.528, 4.877], [-2.173, 3.764, 4.877], [0.0, 7.528, 4.877], [0.0, 0.0, 4.877], [2.173, 3.764, 4.877], [2.173, 1.255, 5.757], [-4.346, 5.018, 5.757], [-2.173, 8.782, 5.757], [4.346, 5.018, 5.757], [0.0, 5.018, 5.757], [2.108, 1.274, 8.369], [-4.35, 4.929, 8.407], [-2.123, 8.786, 8.377], [4.347, 4.941, 8.416], [-0.075, 5.114, 8.441], [-4.364, 7.503, 9.046], [2.113, 3.775, 9.289], [-2.153, 3.69, 9.334], [-8.686, 7.499, 9.413], [-0.008, 7.621, 9.461], [2.734, 2.716, 11.633], [-4.375, 7.982, 11.629], [-2.028, 3.796, 11.934], [-0.438, 8.514, 12.013], [-2.029, 10.967, 12.05], [-2.241, 6.474, 12.39], [4.334, 4.746, 12.892], [1.903, 7.432, 13.096], [0.474, 3.53, 13.485], [-5.659, 7.364, 14.245], [-3.334, 9.003, 14.355], [-1.202, 10.027, 14.508], [1.565, 5.402, 14.77], [-1.806, 3.42, 14.769], [-3.14, 5.751, 14.837], [2.95, 3.046, 14.902], [-0.404, 1.113, 14.953], [0.105, 7.669, 15.026], [-6.745, 8.417, 16.193], [-0.853, 5.545, 16.206], [0.585, 3.262, 16.205], [-2.226, 7.918, 16.238], [-5.416, 6.031, 16.267], [3.812, 5.14, 16.302], [-4.051, 3.69, 16.305], [-3.507, 10.336, 16.342], [2.859, 2.996, 17.625], [-3.116, 5.833, 17.654], [-0.366, 1.149, 17.66], [0.118, 7.687, 17.678], [1.478, 5.358, 17.678], [-1.201, 10.059, 17.717], [-1.742, 3.484, 17.715], [-4.482, 8.174, 17.761], [-0.812, 5.595, 19.111], [-3.512, 10.302, 19.105], [-4.068, 3.708, 19.095], [-6.784, 8.416, 19.094], [0.566, 3.246, 19.088], [-2.163, 7.948, 19.11], [3.811, 5.114, 19.092], [-5.428, 6.051, 19.1], [0.148, 7.711, 20.531], [-0.396, 1.132, 20.518], [-3.122, 5.824, 20.513], [2.86, 3.004, 20.516], [1.506, 5.358, 20.507], [-1.208, 10.065, 20.517], [-1.756, 3.472, 20.507], [-4.477, 8.177, 20.513], [-2.166, 7.943, 21.917], [3.816, 5.116, 21.92], [-5.421, 6.066, 21.94], [0.562, 3.23, 21.939], [-0.809, 5.592, 21.924], [-3.521, 10.296, 21.919], [-4.068, 3.72, 21.942], [-6.778, 8.413, 21.937]]}, "structure_relaxed_in_r2scan": {"lattice_angstrom": [[6.519, 3.764, 0.0], [-8.692, 7.528, 0.0], [0.293, -4.124, 39.853]], "species": ["Hf", "Hf", "Hf", "Hf", "Rh", "Rh", "Rh", "Rh", "Rh", "Rh", "Rh", "Rh", "Rh", "Rh", "Rh", "Rh", "Hf", "Hf", "Hf", "Hf", "Rh", "Rh", "Rh", "Rh", "Hf", "Se", "Se", "Se", "Se", "Se", "Se", "Cd", "Cd", "Cd", "Cd", "Cd", "Se", "Se", "Se", "Se", "Se", "Cd", "Cd", "Cd", "Cd", "Cd", "Se", "Se", "Se", "Se", "Se", "Cd", "Cd", "Cd", "Cd", "Cd", "Se", "Se", "Se", "Se", "Se", "Cd", "Cd", "Cd", "Cd", "Cd", "Se", "Se", "Se", "Se", "Se", "Cd", "Cd", "Cd", "Cd", "Cd", "Se", "Se", "Se", "Se", "Se", "Cd", "Cd", "Cd", "Cd", "Cd", "Se", "Se", "Se", "Se", "Se", "Cd", "Cd", "Cd", "Cd", "Cd", "Se", "Se", "Se", "Se", "Se", "Se", "Rh", "Rh", "Rh", "Hf", "Hf", "Hf", "Hf", "Rh", "Rh", "Rh", "Rh", "Rh", "Rh", "Rh", "Rh", "Rh", "Rh", "Rh", "Rh", "Hf", "Hf", "Hf", "Hf", "Rh", "Rh", "Rh", "Rh", "Rh", "Rh", "Rh", "Rh", "Hf", "Hf", "Hf", "Hf", "Rh", "Rh", "Rh", "Rh", "Rh", "Rh", "Rh", "Rh", "Rh", "Rh", "Rh", "Rh"], "cartesian_positions_angstrom": [[-5.316, 5.717, -16.558], [-2.059, 7.597, -16.545], [3.939, 4.793, -16.53], [0.636, 2.879, -16.54], [-3.403, 9.983, -16.452], [2.588, 7.123, -16.454], [-0.712, 5.217, -16.462], [-6.706, 8.077, -16.454], [2.988, 2.625, -15.152], [1.585, 5.042, -15.156], [0.234, 7.395, -15.099], [-4.355, 7.803, -15.093], [-1.088, 9.685, -15.075], [-3.024, 5.514, -15.074], [-0.308, 0.808, -14.984], [-1.632, 3.105, -14.988], [-6.675, 8.018, -13.7], [-0.736, 5.279, -13.703], [2.564, 7.185, -13.706], [-3.366, 9.927, -13.702], [-2.063, 7.598, -13.61], [-5.323, 5.712, -13.607], [1.039, 3.112, -13.371], [3.551, 4.569, -13.387], [-0.969, 1.958, -12.549], [-3.988, 7.15, -12.203], [-0.156, 8.04, -12.197], [3.093, 2.485, -12.005], [1.513, 5.207, -12.005], [-2.203, 4.105, -11.62], [-1.898, 11.108, -11.616], [-0.025, 7.555, -9.466], [2.203, 3.784, -9.545], [-4.336, 7.498, -9.468], [-8.615, 7.512, -8.964], [-2.151, 3.841, -8.968], [2.278, 1.318, -8.423], [-4.429, 5.046, -8.417], [-2.194, 8.702, -8.416], [4.335, 5.015, -8.425], [0.105, 5.08, -8.423], [2.173, 1.255, -5.757], [-4.346, 5.018, -5.757], [-2.173, 8.782, -5.757], [4.346, 5.018, -5.757], [0.0, 5.018, -5.757], [-4.346, 7.528, -4.877], [-2.173, 3.764, -4.877], [0.0, 7.528, -4.877], [0.0, 0.0, -4.877], [2.173, 3.764, -4.877], [-4.346, 7.528, -2.212], [-2.173, 3.764, -2.212], [0.0, 7.528, -2.212], [0.0, 0.0, -2.212], [2.173, 3.764, -2.212], [2.173, 1.255, -1.332], [-4.346, 5.018, -1.332], [-2.173, 8.782, -1.332], [4.346, 5.018, -1.332], [0.0, 5.018, -1.332], [2.173, 1.255, 1.332], [-4.346, 5.018, 1.332], [-2.173, 8.782, 1.332], [4.346, 5.018, 1.332], [0.0, 5.018, 1.332], [-4.346, 7.528, 2.212], [-2.173, 3.764, 2.212], [0.0, 7.528, 2.212], [0.0, 0.0, 2.212], [2.173, 3.764, 2.212], [-4.346, 7.528, 4.877], [-2.173, 3.764, 4.877], [0.0, 7.528, 4.877], [0.0, 0.0, 4.877], [2.173, 3.764, 4.877], [2.173, 1.255, 5.757], [-4.346, 5.018, 5.757], [-2.173, 8.782, 5.757], [4.346, 5.018, 5.757], [0.0, 5.018, 5.757], [2.143, 1.278, 8.386], [-4.324, 4.917, 8.417], [-2.068, 8.788, 8.398], [4.362, 4.922, 8.423], [-0.037, 5.125, 8.455], [-4.317, 7.49, 8.977], [2.132, 3.781, 9.28], [-2.12, 3.682, 9.302], [-8.667, 7.51, 9.417], [0.036, 7.612, 9.491], [2.75, 2.679, 11.638], [-4.374, 7.945, 11.595], [-2.001, 3.803, 11.914], [-0.432, 8.54, 12.086], [-1.991, 11.071, 12.086], [-2.226, 6.462, 12.386], [4.203, 4.721, 13.004], [2.039, 7.484, 13.262], [0.513, 3.382, 13.425], [-5.668, 7.413, 14.282], [-3.308, 8.958, 14.382], [-1.21, 10.05, 14.522], [1.512, 5.358, 14.753], [-1.792, 3.461, 14.714], [-3.164, 5.823, 14.874], [2.927, 3.034, 14.954], [-0.421, 1.139, 14.941], [0.085, 7.643, 15.048], [-6.789, 8.402, 16.22], [-0.858, 5.525, 16.183], [0.545, 3.272, 16.235], [-2.196, 7.957, 16.271], [-5.466, 6.039, 16.276], [3.794, 5.177, 16.259], [-4.057, 3.699, 16.265], [-3.49, 10.333, 16.334], [2.859, 2.996, 17.623], [-3.14, 5.85, 17.639], [-0.394, 1.147, 17.671], [0.117, 7.686, 17.695], [1.476, 5.358, 17.699], [-1.212, 10.066, 17.789], [-1.762, 3.495, 17.758], [-4.491, 8.179, 17.801], [-0.82, 5.601, 19.12], [-3.535, 10.309, 19.122], [-4.086, 3.712, 19.101], [-6.8, 8.438, 19.11], [0.555, 3.244, 19.104], [-2.168, 7.932, 19.12], [3.8, 5.119, 19.095], [-5.425, 6.044, 19.12], [0.138, 7.711, 20.548], [-0.407, 1.128, 20.527], [-3.126, 5.821, 20.52], [2.852, 3.008, 20.529], [1.495, 5.357, 20.504], [-1.216, 10.068, 20.538], [-1.765, 3.474, 20.516], [-4.492, 8.177, 20.536], [-2.173, 7.933, 21.923], [3.81, 5.118, 21.929], [-5.424, 6.059, 21.958], [0.547, 3.232, 21.936], [-0.822, 5.598, 21.939], [-3.541, 10.31, 21.926], [-4.076, 3.72, 21.938], [-6.796, 8.425, 21.951]]}}], "notes_on_the_results": {"notes": ["in cells 1, 2 and 3 the two interfaces together are rich in the semiconductor's anions, as the search could choose among a face's endings and add atoms; a real contact with fewer to draw on could have another barrier", "at electron barriers under 0.16 eV the Fermi level is inside r²SCAN's own conduction band, whose electrons may hold the barrier up", "the search could add or remove atoms at the chemical potentials given, as if from a reservoir, and the interface energy includes what that gained; had the two crystals been their only source, with pure elements left over, the same cells would give 1.56 J/m², or less if those elements reacted in turn", "the calculated gap is 0.2 to 0.4 eV narrower than the measured one"]}, "run_times": ["structure search with the learned potential PET-MAD, 3 runs (117 to 216 atoms): 718 to 1,325 s each on 16 vCPUs (AMD EPYC).", "r²SCAN relaxation in our DFT code (216 atoms): 501 s on 60 vCPUs (AMD EPYC).", "r²SCAN single point in our DFT code (216 atoms): 1,784 s on 60 vCPUs (Intel Xeon).", "r²SCAN relaxation in our DFT code, 2 runs (117 to 149 atoms): 205 to 569 s each on 16 vCPUs (AMD EPYC).", "r²SCAN single point in our DFT code (117 atoms): 421 s on 16 vCPUs (AMD EPYC).", "r²SCAN single point in our DFT code (149 atoms): 704 s on 60 vCPUs (Intel Xeon)."]}